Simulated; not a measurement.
{"formula": "Nb2CAs", "space_group": "P6_3/mmc", "property": "the optical frequencies, with the atoms that move in each", "method": {"name": "lattice dynamics at Γ, starting from the crystal as relaxed in revPBE", "program": "our DFT code", "run_in": "revPBE", "as_run": ["Our DFT code calculated the vibrations at Γ by perturbation theory in revPBE, for the relaxed crystal."], "in_general": "The harmonic frequencies at the zone centre of the primitive cell are calculated in the ground state's own method and magnetic order, for a metal or an insulator. They leave out the longitudinal shift, anharmonicity and the rest of the zone, so they can't show that a crystal is stable. Against 15 or more crystals' measurements, r²SCAN's and HSE06's highest frequency was typically 2 or 3% off, more if soft. Our DFT code gives the force constants, or VASP the forces on displaced atoms, from which our own scripts take them. The scripts impose the crystal's symmetry and the acoustic sum rule, and find the modes."}, "notes": ["Our DFT code calculated the vibrations at Γ by perturbation theory in revPBE, for the relaxed crystal."], "structure": {"cell": {"a": 3.347, "c": 12.034}, "sites": [["Nb", "4f", "1/3", "2/3", 0.594], ["C", "2a", 0, 0, 0], ["As", "2c", "1/3", "2/3", 0.25]], "relaxed_in": "revPBE", "starting_structure": "a calculated one from the Materials Project"}, "values": {"lowest_optical_vibration_at_Γ_in_cm⁻¹": 108, "highest_vibration_at_Γ_without_the_longitudinal_shift_in_cm⁻¹": 592}, "notes_on_the_results": {"notes": ["Optical vibrations at Γ in cm⁻¹, each with the element that has the largest share of its kinetic energy: 108 (×2, 94% Nb), 128 (×2, 67% As), 145 (97% Nb), 186 (63% As), 189 (×2, 100% Nb), 194 (×2, 73% As), 227 (×2, 67% Nb), 245 (71% As), 272 (100% Nb), 276 (63% Nb), 522 (96% C), 523 (97% C), 583 (×2, 94% C), 592 (×2, 94% C).", "Each element's frequency in cm⁻¹, if one of its atoms moved in every primitive cell, all in step, with the other atoms held, as a root mean square over sites and directions: Nb 196, C 552 and As 186. That leaves out the forces between an atom and its own copies, the nearest 3.3 Å away, so an atom that moved alone could be far faster. The root mean square of all the frequencies at Γ, with the three acoustic ones as zero, is 323 cm⁻¹."]}, "run_times": {"this_calculation": ["Our DFT code, revPBE DFPT Γ-point phonons with their ground state (8 atoms, 900 k-points): 51 s on 16 vCPUs (AMD EPYC)."]}}